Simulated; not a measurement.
{"formula": "Rb4SnSiS6", "space_group": "Cm", "property": "Mössbauer parameters", "of": {"nucleus": "119Sn"}, "method": {"name": "r²SCAN+rVV10", "program": "dft", "known_error": "In our tests its isomer shifts missed 27 measured ones by 0.12 mm/s on average, and its splittings were typically a quarter off, and too large for tin(II)."}, "notes": ["The parameters are for atoms at rest. Velocities are for the γ ray of 23.87 keV. The splitting has the sign of eQVzz, for the excited level's tabulated quadrupole moment Q of −132 mb (Stone, IAEA, INDC(NDS)-0833, 2021).", "The isomer shift is against CaSnO₃ or SnO₂, from the density at the nucleus by a straight line that is fitted to the measured shifts of 27 sites. How well it ranks similar crystals hasn't been tested.", "Spin–orbit coupling is left out, which can move the gradients at and beside Sn. In our tests it moved some heavy elements' by next to nothing, and Bi's in Bi₂Se₃ by over half.", "Where the asymmetry is near 1, the signs and Vzz's axis say little.", "The remaining notes are on the crystal's structure and ground state.", "The gap in r²SCAN+rVV10 is typically 20 to 30% too narrow, by our tests."], "structure": {"cell": {"a": 13.511, "b": 6.888, "c": 9.667, "beta": 124.96}, "sites": [["Rb", "2a", 0, 0, 0], ["Rb", "2a", 0.1645, 0, 0.729], ["Rb", "2a", 0.3907, 0, 0.5476], ["Rb", "2a", 0.77, 0, 0.1758], ["Sn", "2a", 0.6974, 0, 0.5484], ["Si", "2a", 0.4544, 0, 0.1757], ["S", "2a", 0.2855, 0, 0.135], ["S", "2a", 0.4619, 0, 0.9668], ["S", "2a", 0.6924, 0, 0.7853], ["S", "2a", 0.8842, 0, 0.5864], ["S", "4b", 0.0605, 0.253, 0.3433]], "relaxed_in": "r²SCAN+rVV10", "starting_structure": "a calculated one from the Open Quantum Materials Database"}, "values": {"sites": {"Sn": {"isomer_shift_mm_per_s": 1.27, "quadrupole_splitting_mm_per_s": 1.29, "Vzz_1e21_V_per_m2": -13.8, "asymmetry": 0.91, "Vzz_axis": "at 29° to its shortest bond (to S)"}}}, "ground_state": {"method": "r²SCAN+rVV10", "program": "dft", "energy_above_hull_meV_per_atom": 7, "magnetic_order": "none"}, "notes_on_the_results": {"notes": ["By Löwdin's projections, Sn's valence shell holds 1.14 s and 2.05 p electrons, of which the p orbital along the axis of Vzz holds 0.71 electrons, and the two across it 0.67 each on average. These counts move charge from anions to cations, so they compare only between sites with like neighbours, and to about 0.03 electron. In our tests an imbalance of under 0.2 electron followed the gradient poorly. In a few test crystals an s electron was worth about +3.6 mm/s of shift, and a p electron −0.4.", "The remaining notes are on the crystal's structure and ground state.", "The crystal's relaxation began in space group P1 with 12 atoms in the primitive cell, and ended within 0.03 Å of the higher symmetry of space group Cm."]}, "run_times": {"this_property": ["r²SCAN+rVV10 single point with electric field gradients (12 atoms, 120 k-points): 14 s on 16 vCPUs (AMD EPYC).", "r²SCAN+rVV10 single point (12 atoms, 120 k-points): 15 s on 16 vCPUs (AMD EPYC).", "Together these used 7.7 vCPU-minutes."]}}